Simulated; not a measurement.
{"formula": "K2IrBr6", "space_group": "Fm-3m", "property": "magnetic ground state among collinear orders", "method": {"name": "r²SCAN+rVV10", "program": "The DFT code, and the DFT code for spin–orbit coupling, in r²SCAN's locally collinear form", "known_error": "On oxides and halides that come out as metals without a U in our tests, it told rightly whether a magnet has a net moment or is an antiferromagnet in 25 of 44, and gave moments to 32 of 38 that have no magnetic order. Its competing phases and elements may have used one too. Put on one zero, their energies agreed within 0.13 meV per atom in nine of ten, but about one magnetic run in fifty ended in another state."}, "notes": ["The moments are spins alone, and a site's is that within a sphere whose radius is about 0.4 of its atom's shortest bond. That holds only a third to three quarters of a 4d or 5d ion's spin.", "The values with spin–orbit coupling rest on a further run, with no atom moved and the spins started along c. All the others leave it out.", "Without a U, r²SCAN+rVV10 can turn an insulating oxide or halide with moments into a metal.", "The magnetic orders were compared without spin–orbit coupling, which is strong on Ir, and can change which is lowest.", "r²SCAN+rVV10 can give a metal moments that are too large, or that the real one lacks, and can choose the wrong order."], "caution": "Some of these results are doubtful; see the notes after them.", "values": {"magnetic_order": "ferromagnetic", "kind_of_order_is_decided_in_this_method": true, "net_moment_μB_per_formula_unit": 1.0, "magnetisation_T": 0.044, "site_moments_μB": {"Ir": 0.51, "Br": 0.05}, "spin_polarisation_at_fermi_level_percent": -99, "whole_band_gap_of_the_insulating_spin_eV": 1.8, "with_spin_orbit": {"sizes_of_spin_moments_μB": {"Ir": 0.13}, "net_spin_moment_μB_per_formula_unit": 0.25}, "without_it_on_the_same_k_points": {"sizes_of_spin_moments_μB": {"Ir": 0.52}, "net_spin_moment_μB_per_formula_unit": 1.0}, "list_of_orders": [{"order": "parallel spins", "energy_meV_per_magnetic_atom": 0}, {"order": "spins opposed in 1/4 of the Ir–Ir pairs at 7.19 Å", "energy_meV_per_magnetic_atom": 15.6}, {"order": "no moments", "energy_meV_per_magnetic_atom": 23}, {"order": "spins opposed in half of the Ir–Ir pairs at 7.19 Å", "energy_meV_per_magnetic_atom": 27}]}, "structure": {"cell": {"a": 10.167}, "sites": [["K", "8c", 0.25, 0.25, 0.25], ["Ir", "4a", 0, 0, 0], ["Br", "24e", 0.2432, 0, 0]], "relaxed_in": "r²SCAN+rVV10", "starting_structure": "a calculated one from the Materials Cloud three-dimensional crystals database, as copied in the data set Massive Atomic Diversity"}, "ground_state": {"method": "r²SCAN+rVV10", "program": "The DFT code, and the DFT code for spin–orbit coupling, in r²SCAN's locally collinear form", "energy_above_hull_meV_per_atom": 8}, "notes_on_the_results": {"notes": ["By their coarse meshes of k-points, the list's energies can be several meV off.", "The polarisation is averaged over about 0.1 eV, and is negative since it favours the minority spin.", "The crystal lies 8 meV per atom above another structure of this formula, one built by analogy with a form of K₂SnBr₆, in space group P4/mnc.", "This is the lowest state found from nine collinear starts. The list's distances and energies, per Ir, are from rougher runs with fewer k-points, on the structure relaxed from parallel spins. With the two compared states relaxed and with the full k-points, the best other state lies 15.7 meV per Ir higher. The best other state turns over less often than the simplest orders do, as with two layers up and two down. Against parallel spins, one of the simplest lies at +47 meV per Ir with the full k-points, and any that had only a rougher run may lie lower. The list leaves out further states, from +36 up.", "The Ir ions lie on a symmetry axis and, by a rough count from the net moment, may have their d level partly filled. Uniform strains that split it led to no clearly lower state, but no run started from a Jahn–Teller distortion that alternates from ion to ion. So r²SCAN+rVV10 could have missed a gap that needs such a distortion, or an order of the orbitals or charges.", "It is a half-metal, with its gap in the majority spin.", "Spin–orbit coupling takes the ground state's density of states at the Fermi level from 0.52 to 0.13 per eV per atom. So large a change may come from a sharp peak, and is then unreliable. The states vary steeply with energy near the Fermi level, so their average can be far from the density at that level itself.", "With spin–orbit coupling, Ir's spin density can point many ways within each atom, and r²SCAN has no unique form for that. The run with it takes the locally collinear form, which follows the spin's direction at each point. The gap and Ir's spin can depend strongly on that choice, and on the code. The projected form, which is the DFT code's default and takes only the spin along one axis, tends to give narrower gaps, and the multicollinear form wider ones. None is known to be the most accurate.", "The integral of the spin density's size, whatever its direction, is 1.03 μB per formula unit with the coupling and 1.06 without it."]}}